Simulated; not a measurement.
{"material": "amorphous Si₀.₇Mg₀.₃O₁.₀₃N₀.₄₄ on monolayer MoS₂", "family": "amorphous insulators on monolayer channels", "design": {"channel": "MoS2", "host": "Si", "guest": "Mg", "share": 0.3, "nitrogen": 0.3}, "what": "one periodic stack of amorphous Si₀.₇Mg₀.₃O₁.₀₃N₀.₄₄ and monolayer MoS₂, with two interfaces", "formula": "Mg17Mo12H8N26O60S24Si39", "method": "A stack is periodic, with one perfect trigonal prismatic sheet of 12 formula units between the two faces of a film of the insulator. The film was melted and quenched alone by the learned potential PET-MAD, with every mass set to 25 u, and four hydrogens on each face, which extra anions balance (two H₂O in an oxide). Restraints kept it within 21 Å, the anions apart, and each hydrogen on an anion near its face. That potential, with D3's dispersion, laid the sheet on the film and set the stack's height. Then r²SCAN+rVV10 relaxed its atoms for up to about eight steps at Γ, and r²SCAN at one other k-point lined up the sheet and the film's middle by the potentials at their atoms. The insulator's edges are medians over 6 cells of the glass alone, which PET-MAD quenched and r²SCAN relaxed. They are from PBE0 with 1/ε∞ of exact exchange, in one snapshot of PET-MAD's zero-point and 300 K vibrations. The sheet is cut from the 2H crystal, as r²SCAN+rVV10 relaxes that. Its edges are the free sheet's in HSE06, each moved as spin–orbit coupling moves r²SCAN's. The code is our DFT code, but for the crystal, the spin–orbit shifts and the glass's ε∞, which are VASP's.", "check_against_measurements": {"summary": "This method failed its check, against 20 barriers for holes by photoemission on MoS₂ and WS₂ of one or more layers. A change of insulator was 1.31 eV off (root mean square), where 0.5 was allowed and predicting no change gives 1.28. The values were 1.0 eV off, and the worst, one each of TiO₂ and ZnO, 2.5 eV. Three changes of channel on silica were 0.95 eV off, against 0.57. Six conduction edges by internal photoemission were from 0.4 eV too low to 1.4 eV too high. These figures are from before hydrogen was tethered to the anions in the melt. The channel's gap, which the barrier for electrons subtracts, is unchecked, as are the density, the permittivity and the bonds.", "properties": {}}, "caveats": ["The barriers rest on the dipoles of the film's faces, which the potential and the assumed amount of hydrogen set, and the standard errors leave that out. The potential feels no long-range field, and nothing keeps a film unpolarised. So a stack's barriers are for the film's middle, between faces whose own can differ by 2 eV. An insulator that is grown on a sheet may meet it quite differently, and its screening of the sheet's gap isn't included.", "A stack has a gap if r²SCAN gives it over 0.3 eV at its one k-point. The others are averaged in, and the mean is unsound if they are the majority.", "By our own rule, a cell is partly crystallised if its cations' strongest Bragg peak is over half a perfect crystal's. Glassy ones have 0.15 to 0.4 of it, and some lie between.", "The hybrid's gaps of these glasses can miss those of real films by about 2 eV either way. Silica's is 9.9 eV against a measured 8.9 (Afanas'ev and Stesmans, 2000).", "The quick quench leaves defects in some films, such as molecules of water, or silicon with under four anions."], "against_photoemission": "This very pair wasn't compared. In the check's SiO₂ on monolayer MoS₂, the insulator's conduction edge over the channel's valence edge is 1.41 eV above one group's measured value. In the check's SiO₂ on multilayer MoS₂, the insulator's conduction edge over the channel's valence edge is 0.97 eV above one group's measured value. Nitrogen moves the valence edge, and this design may miss by another amount.", "this_stack": {"electron_barrier_ev": 2.75, "hole_barrier_ev": 1.407, "r2scan_gap_at_one_k_point_ev": 1.047}, "mean_of_all_stacks": {"electron_barrier_ev": 2.548, "hole_barrier_ev": 1.61, "percent_with_a_gap": 68.75}, "partly_crystallised": false, "strongest_bragg_peak_of_the_cations": 0.188, "closest_pair_across_without_hydrogen": {"atoms": "S–N", "angstrom": 2.97}, "hydrogens_on_no_anion": 0, "quench_ps": 14.1, "structure_from_learned_potential": {"lattice_angstrom": [[11.0, 0.0, 0.0], [-5.5, 9.526, 0.0], [0.0, 0.0, 26.394]], "sites_fractional": [["Mo", 0.1632, 0.658, 0.0644], ["S", 0.8307, 0.3254, 0.0051], ["S", 0.8285, 0.3239, 0.1231], ["Mo", 0.3299, 0.9909, 0.0631], ["S", 0.9967, 0.658, 0.0055], ["S", 0.9966, 0.6589, 0.1232], ["Mo", 0.1631, 0.1584, 0.064], ["S", 0.8285, 0.824, 0.0055], ["S", 0.8285, 0.8251, 0.1225], ["Mo", 0.3285, 0.4901, 0.0654], ["S", 0.9961, 0.1586, 0.0053], ["S", 0.9966, 0.1582, 0.1233], ["Mo", 0.4964, 0.8242, 0.0647], ["S", 0.1632, 0.491, 0.0059], ["S", 0.1616, 0.4917, 0.1238], ["Mo", 0.4962, 0.3248, 0.0642], ["S", 0.1627, 0.9918, 0.0047], ["S", 0.1651, 0.9929, 0.1223], ["Mo", 0.6628, 0.6567, 0.0653], ["S", 0.3294, 0.3257, 0.0054], ["S", 0.3294, 0.3239, 0.1232], ["Mo", 0.8293, 0.9915, 0.0642], ["S", 0.4959, 0.6555, 0.0079], ["S", 0.4959, 0.6577, 0.1244], ["Mo", 0.6632, 0.1576, 0.0635], ["S", 0.3304, 0.8228, 0.0048], ["S", 0.3297, 0.8258, 0.1229], ["Mo", 0.8299, 0.4912, 0.0646], ["S", 0.4968, 0.1588, 0.0046], ["S", 0.4958, 0.1569, 0.1215], ["Mo", 0.9963, 0.825, 0.0641], ["S", 0.6646, 0.4922, 0.0062], ["S", 0.6629, 0.4901, 0.1238], ["Mo", 0.996, 0.3247, 0.0645], ["S", 0.6629, 0.9898, 0.0052], ["S", 0.6631, 0.9921, 0.1231], ["Si", 0.1887, 0.4035, 0.8042], ["O", 0.7305, 0.5116, 0.7571], ["O", 0.3074, 0.4612, 0.8475], ["Mg", 0.131, 0.8482, 0.2744], ["O", 0.0294, 0.1246, 0.2985], ["Si", 0.9651, 0.8155, 0.6417], ["Mg", 0.6691, 0.0254, 0.5631], ["O", 0.1407, 0.2228, 0.6599], ["O", 0.5131, 0.9476, 0.6354], ["O", 0.959, 0.3923, 0.5995], ["Si", 0.4204, 0.2015, 0.2721], ["Si", 0.1375, 0.6291, 0.48], ["Si", 0.2414, 0.0139, 0.709], ["Si", 0.3971, 0.8333, 0.5322], ["N", 0.5498, 0.6086, 0.8019], ["Si", 0.3159, 0.2338, 0.7508], ["O", 0.0614, 0.5516, 0.4266], ["N", 0.841, 0.261, 0.5079], ["N", 0.9692, 0.1001, 0.7484], ["O", 0.1172, 0.9121, 0.67], ["Si", 0.2362, 0.263, 0.6081], ["Mg", 0.874, 0.0617, 0.4494], ["N", 0.4594, 0.0121, 0.5282], ["Si", 0.563, 0.7154, 0.7519], ["O", 0.3359, 0.9366, 0.7073], ["Si", 0.636, 0.0878, 0.8318], ["N", 0.7714, 0.065, 0.8073], ["N", 0.2314, 0.4871, 0.2629], ["Si", 0.0292, 0.032, 0.3465], ["Si", 0.6636, 0.6673, 0.663], ["N", 0.0321, 0.416, 0.3392], ["Si", 0.5615, 0.9921, 0.3923], ["O", 0.7528, 0.8769, 0.2885], ["N", 0.3173, 0.7482, 0.4747], ["Mg", 0.6295, 0.3686, 0.3912], ["Si", 0.4412, 0.0932, 0.4753], ["O", 0.0232, 0.5915, 0.8374], ["O", 0.6876, 0.0664, 0.4382], ["O", 0.1316, 0.6719, 0.2818], ["O", 0.0352, 0.689, 0.4965], ["N", 0.1087, 0.1598, 0.5629], ["N", 0.3497, 0.3008, 0.2462], ["Mg", 0.8498, 0.2395, 0.6522], ["O", 0.8091, 0.7103, 0.5041], ["Si", 0.18, 0.6647, 0.821], ["Mg", 0.5682, 0.7652, 0.3204], ["Si", 0.7282, 0.2292, 0.46], ["O", 0.3123, 0.5461, 0.4131], ["O", 0.774, 0.65, 0.2754], ["O", 0.8253, 0.9787, 0.5242], ["O", 0.4423, 0.3539, 0.4146], ["N", 0.543, 0.458, 0.8868], ["O", 0.5529, 0.2072, 0.2414], ["Mg", 0.061, 0.3307, 0.4987], ["O", 0.8498, 0.0964, 0.608], ["Mg", 0.1587, 0.5465, 0.5934], ["N", 0.4779, 0.2475, 0.3333], ["O", 0.2794, 0.7537, 0.5771], ["N", 0.2262, 0.3229, 0.7545], ["O", 0.7751, 0.4533, 0.5575], ["N", 0.3901, 0.2631, 0.5917], ["O", 0.47, 0.3351, 0.7744], ["O", 0.9898, 0.5887, 0.7274], ["Si", 0.9678, 0.4031, 0.3978], ["Si", 0.9521, 0.1428, 0.8149], ["Mg", 0.1753, 0.3768, 0.382], ["O", 0.2866, 0.6931, 0.8684], ["O", 0.5225, 0.491, 0.5232], ["O", 0.1287, 0.5154, 0.5202], ["N", 0.5494, 0.5839, 0.7107], ["Mg", 0.6667, 0.7637, 0.5156], ["O", 0.7968, 0.3246, 0.406], ["Mg", 0.6811, 0.4789, 0.4948], ["N", 0.5381, 0.9642, 0.8749], ["Si", 0.8402, 0.5705, 0.71], ["N", 0.991, 0.892, 0.2308], ["O", 0.704, 0.2492, 0.8471], ["O", 0.6926, 0.2122, 0.597], ["Si", 0.7922, 0.011, 0.7496], ["O", 0.8987, 0.0181, 0.3802], ["Si", 0.9292, 0.0372, 0.5743], ["Mg", 0.4164, 0.4755, 0.4603], ["O", 0.984, 0.873, 0.3241], ["N", 0.5925, 0.2568, 0.4708], ["Si", 0.3546, 0.4312, 0.2811], ["O", 0.4422, 0.0194, 0.4186], ["O", 0.2923, 0.3501, 0.3377], ["N", 0.8347, 0.7159, 0.6847], ["O", 0.5239, 0.0456, 0.7818], ["O", 0.3393, 0.1802, 0.6939], ["O", 0.9485, 0.6852, 0.6059], ["O", 0.1946, 0.6152, 0.6692], ["O", 0.0068, 0.0587, 0.8505], ["Mg", 0.1492, 0.1127, 0.2426], ["N", 0.1865, 0.0992, 0.38], ["Si", 0.8248, 0.3298, 0.5626], ["Si", 0.9136, 0.7011, 0.4633], ["O", 0.2774, 0.0425, 0.2679], ["O", 0.3221, 0.4424, 0.5991], ["Si", 0.1945, 0.1713, 0.5059], ["Si", 0.354, 0.2554, 0.3669], ["Si", 0.5766, 0.5001, 0.7614], ["Mg", 0.8951, 0.3912, 0.8405], ["Si", 0.4754, 0.55, 0.8602], ["Si", 0.4084, 0.9013, 0.7569], ["N", 0.0074, 0.3494, 0.7054], ["N", 0.5116, 0.6933, 0.8973], ["Si", 0.7888, 0.5454, 0.6082], ["Si", 0.4733, 0.4426, 0.5808], ["N", 0.2774, 0.0847, 0.4791], ["O", 0.4949, 0.5801, 0.293], ["O", 0.93, 0.9103, 0.6063], ["O", 0.1904, 0.551, 0.7748], ["Si", 0.1393, 0.0074, 0.436], ["Si", 0.4496, 0.8004, 0.882], ["O", 0.7858, 0.4609, 0.6612], ["Mg", 0.3134, 0.8073, 0.6469], ["O", 0.6447, 0.8022, 0.6494], ["Si", 0.0796, 0.2475, 0.7141], ["N", 0.637, 0.5605, 0.6117], ["O", 0.7231, 0.0466, 0.6998], ["Si", 0.1249, 0.5301, 0.2951], ["O", 0.54, 0.6894, 0.4579], ["Si", 0.092, 0.5216, 0.7142], ["O", 0.2654, 0.8097, 0.7892], ["O", 0.799, 0.5596, 0.4324], ["O", 0.2211, 0.0612, 0.7666], ["O", 0.0218, 0.8432, 0.4293], ["Si", 0.411, 0.7011, 0.4347], ["O", 0.7265, 0.8419, 0.7504], ["Mg", 0.8226, 0.0683, 0.3178], ["Si", 0.5917, 0.9029, 0.6749], ["O", 0.487, 0.8167, 0.3868], ["O", 0.2411, 0.328, 0.4883], ["O", 0.5386, 0.8251, 0.5439], ["Mg", 0.4921, 0.1493, 0.5868], ["Si", 0.863, 0.8207, 0.276], ["O", 0.0078, 0.2912, 0.426], ["O", 0.6398, 0.0369, 0.3394], ["O", 0.0537, 0.0706, 0.4697], ["N", 0.4819, 0.8084, 0.7288], ["N", 0.0275, 0.3138, 0.8278], ["H", 0.6717, 0.6061, 0.2787], ["H", 0.54, 0.1909, 0.2056], ["H", 0.9614, 0.8549, 0.1952], ["H", 0.2676, 0.5459, 0.2308], ["H", 0.612, 0.7451, 0.9101], ["H", 0.5434, 0.4467, 0.9248], ["H", 0.5498, 0.3799, 0.8692], ["H", 0.0356, 0.0013, 0.8324]]}, "structure_after_r2scan": {"lattice_angstrom": [[11.0, 0.0, 0.0], [-5.5, 9.526, 0.0], [0.0, 0.0, 26.394]], "sites_fractional": [["Mo", 0.18, 0.6052, 0.058], ["S", 0.8465, 0.272, 0.9993], ["S", 0.8457, 0.2714, 0.1179], ["Mo", 0.3465, 0.9387, 0.0578], ["S", 0.0125, 0.6046, 0.9992], ["S", 0.0139, 0.6056, 0.1177], ["Mo", 0.1795, 0.1048, 0.0587], ["S", 0.8445, 0.7705, 0.9998], ["S", 0.846, 0.771, 0.1176], ["Mo", 0.3452, 0.4369, 0.06], ["S", 0.0126, 0.105, 0.9997], ["S", 0.0134, 0.1062, 0.118], ["Mo", 0.5134, 0.7714, 0.0589], ["S", 0.1803, 0.4377, 0.9995], ["S", 0.1783, 0.4391, 0.1182], ["Mo", 0.5122, 0.2713, 0.0591], ["S", 0.1789, 0.9385, 0.999], ["S", 0.1805, 0.9377, 0.1175], ["Mo", 0.679, 0.6037, 0.0599], ["S", 0.3457, 0.2718, 0.9999], ["S", 0.3453, 0.2698, 0.1187], ["Mo", 0.8461, 0.9383, 0.059], ["S", 0.5123, 0.602, 0.0018], ["S", 0.5121, 0.6046, 0.1192], ["Mo", 0.6796, 0.1051, 0.0584], ["S", 0.3487, 0.7728, 0.9984], ["S", 0.346, 0.772, 0.1172], ["Mo", 0.8466, 0.4383, 0.0589], ["S", 0.5135, 0.1067, 0.9991], ["S", 0.5121, 0.1035, 0.1174], ["Mo", 0.0129, 0.7714, 0.0584], ["S", 0.6795, 0.438, 0.0003], ["S", 0.6798, 0.4371, 0.1186], ["Mo", 0.0128, 0.2721, 0.0587], ["S", 0.6801, 0.938, 0.9996], ["S", 0.6794, 0.9386, 0.118], ["Si", 0.1774, 0.4108, 0.807], ["O", 0.7183, 0.5188, 0.7585], ["O", 0.2969, 0.4693, 0.8502], ["Mg", 0.1368, 0.8758, 0.272], ["O", 0.0339, 0.1485, 0.3004], ["Si", 0.955, 0.8235, 0.6442], ["Mg", 0.677, 0.0462, 0.5583], ["O", 0.1321, 0.2311, 0.6621], ["O", 0.5002, 0.9627, 0.6392], ["O", 0.9556, 0.4039, 0.6013], ["Si", 0.4254, 0.2292, 0.2704], ["Si", 0.1369, 0.6438, 0.4824], ["Si", 0.23, 0.0225, 0.7125], ["Si", 0.3976, 0.8469, 0.5345], ["N", 0.537, 0.6162, 0.8031], ["Si", 0.3046, 0.2417, 0.7543], ["O", 0.0599, 0.5651, 0.4292], ["N", 0.8379, 0.2724, 0.5091], ["N", 0.9577, 0.1094, 0.7512], ["O", 0.107, 0.9221, 0.6727], ["Si", 0.232, 0.2673, 0.6111], ["Mg", 0.8753, 0.0741, 0.4488], ["N", 0.4605, 0.0255, 0.5291], ["Si", 0.5515, 0.7235, 0.7531], ["O", 0.3236, 0.9448, 0.7107], ["Si", 0.6236, 0.0939, 0.8353], ["N", 0.7587, 0.0721, 0.8096], ["N", 0.2391, 0.5167, 0.2658], ["Si", 0.0313, 0.0477, 0.346], ["Si", 0.6535, 0.6766, 0.6641], ["N", 0.0336, 0.439, 0.3399], ["Si", 0.5589, 0.9996, 0.3943], ["O", 0.7593, 0.9017, 0.286], ["N", 0.3168, 0.7595, 0.4774], ["Mg", 0.6276, 0.3804, 0.3926], ["Si", 0.4411, 0.1062, 0.4765], ["O", 0.0113, 0.5992, 0.8397], ["O", 0.6888, 0.079, 0.4385], ["O", 0.1339, 0.697, 0.2819], ["O", 0.0362, 0.7062, 0.4983], ["N", 0.1067, 0.1601, 0.5659], ["N", 0.3556, 0.3305, 0.2458], ["Mg", 0.8429, 0.2482, 0.6533], ["O", 0.8083, 0.724, 0.5051], ["Si", 0.1687, 0.6716, 0.8236], ["Mg", 0.5772, 0.7962, 0.3213], ["Si", 0.7281, 0.2426, 0.46], ["O", 0.3067, 0.5537, 0.4163], ["O", 0.7807, 0.6779, 0.2655], ["O", 0.8261, 0.9921, 0.5245], ["O", 0.4401, 0.3648, 0.4156], ["N", 0.5329, 0.4656, 0.8879], ["O", 0.5572, 0.2388, 0.2374], ["Mg", 0.0593, 0.3461, 0.4981], ["O", 0.8472, 0.1075, 0.6086], ["Mg", 0.1553, 0.5573, 0.5953], ["N", 0.4812, 0.2683, 0.332], ["O", 0.2793, 0.7657, 0.5792], ["N", 0.2152, 0.3307, 0.7575], ["O", 0.7722, 0.4649, 0.559], ["N", 0.3866, 0.2672, 0.5959], ["O", 0.4592, 0.3433, 0.7775], ["O", 0.9799, 0.5978, 0.7297], ["Si", 0.9685, 0.42, 0.3986], ["Si", 0.9396, 0.1502, 0.8174], ["Mg", 0.1734, 0.3905, 0.3805], ["O", 0.2734, 0.6993, 0.8717], ["O", 0.5166, 0.4891, 0.525], ["O", 0.1243, 0.5278, 0.5224], ["N", 0.5392, 0.5924, 0.7119], ["Mg", 0.667, 0.778, 0.5175], ["O", 0.7971, 0.3378, 0.4061], ["Mg", 0.6802, 0.4904, 0.4956], ["N", 0.5238, 0.9716, 0.8789], ["Si", 0.8299, 0.5793, 0.7121], ["N", 0.9999, 0.9261, 0.2271], ["O", 0.693, 0.2555, 0.8507], ["O", 0.691, 0.2229, 0.598], ["Si", 0.7807, 0.0188, 0.7516], ["O", 0.8983, 0.0279, 0.3799], ["Si", 0.9261, 0.0458, 0.5759], ["Mg", 0.4101, 0.4807, 0.463], ["O", 0.9876, 0.8928, 0.3203], ["N", 0.592, 0.2693, 0.4698], ["Si", 0.3617, 0.4586, 0.2826], ["O", 0.4411, 0.0306, 0.4195], ["O", 0.2972, 0.3697, 0.3379], ["N", 0.8242, 0.7243, 0.6868], ["O", 0.512, 0.0527, 0.785], ["O", 0.3281, 0.1889, 0.6973], ["O", 0.9434, 0.6945, 0.609], ["O", 0.1855, 0.6244, 0.6718], ["O", 0.9961, 0.0695, 0.8542], ["Mg", 0.1555, 0.1436, 0.2435], ["N", 0.1879, 0.1138, 0.3798], ["Si", 0.8224, 0.3425, 0.564], ["Si", 0.9141, 0.7158, 0.4644], ["O", 0.2835, 0.0702, 0.2657], ["O", 0.3172, 0.4463, 0.601], ["Si", 0.1904, 0.1784, 0.5079], ["Si", 0.3559, 0.2715, 0.3666], ["Si", 0.5645, 0.5079, 0.7627], ["Mg", 0.8836, 0.3981, 0.8431], ["Si", 0.4653, 0.5584, 0.8616], ["Si", 0.3978, 0.9089, 0.7595], ["N", 0.9981, 0.3577, 0.7077], ["N", 0.5041, 0.7034, 0.8984], ["Si", 0.7829, 0.5549, 0.6101], ["Si", 0.4681, 0.4455, 0.5829], ["N", 0.2765, 0.0966, 0.4798], ["O", 0.5013, 0.6074, 0.2956], ["O", 0.9156, 0.9138, 0.6081], ["O", 0.1788, 0.558, 0.7777], ["Si", 0.1401, 0.0213, 0.436], ["Si", 0.4353, 0.8072, 0.8868], ["O", 0.7779, 0.47, 0.6632], ["Mg", 0.3015, 0.8168, 0.6494], ["O", 0.6314, 0.8103, 0.651], ["Si", 0.07, 0.2555, 0.7162], ["N", 0.6315, 0.5702, 0.6131], ["O", 0.7148, 0.0555, 0.7011], ["Si", 0.1284, 0.5562, 0.2968], ["O", 0.535, 0.6947, 0.4617], ["Si", 0.081, 0.5296, 0.7162], ["O", 0.2552, 0.8162, 0.7919], ["O", 0.8009, 0.5736, 0.4336], ["O", 0.2102, 0.0692, 0.7703], ["O", 0.0223, 0.8566, 0.4292], ["Si", 0.4079, 0.7086, 0.4377], ["O", 0.7148, 0.8499, 0.7523], ["Mg", 0.8262, 0.0874, 0.3187], ["Si", 0.5808, 0.9136, 0.6763], ["O", 0.486, 0.8251, 0.3904], ["O", 0.2353, 0.3363, 0.4924], ["O", 0.5412, 0.842, 0.5463], ["Mg", 0.4868, 0.1479, 0.5924], ["Si", 0.8693, 0.8477, 0.2713], ["O", 0.0066, 0.3045, 0.4253], ["O", 0.6342, 0.0344, 0.3401], ["O", 0.0526, 0.0823, 0.4698], ["N", 0.4708, 0.8177, 0.7302], ["N", 0.0165, 0.3212, 0.8307], ["H", 0.6806, 0.6331, 0.2735], ["H", 0.5427, 0.2285, 0.2015], ["H", 0.9699, 0.8915, 0.1912], ["H", 0.2837, 0.585, 0.2364], ["H", 0.6074, 0.7601, 0.9076], ["H", 0.5664, 0.48, 0.924], ["H", 0.5313, 0.3804, 0.8727], ["H", 0.0085, 0.9974, 0.8386]]}, "definitions": "The barrier for holes is the channel's valence edge less the insulator's, and that for electrons is the insulator's conduction edge less the channel's. By our own rule, the glass's valence edge passes over one filled level for every 20 anions, which in oxides usually puts it 0.2 to 0.7 eV under the highest, and with nitrogen can put it further. Its conduction edge passes over up to as many empty levels that are spread over fewer than ten atoms.", "run_times": ["r²SCAN and HSE06 on the channel in our DFT code, 2 runs (3 to 12 atoms): 8 to 30 s each on 16 vCPUs (AMD EPYC, Intel Xeon).", "melt, quench and vibrations of the glass with PET-MAD, 6 runs (124 atoms): 2,067 to 3,829 s each on 4 vCPUs (AMD EPYC).", "r²SCAN relaxation of the glass in our DFT code, 6 runs (124 atoms): 126 to 551 s each on 16 vCPUs (AMD EPYC, Intel Xeon).", "levels of the glass in our DFT code, once with HSE06 and twice with dielectric-dependent PBE0, 6 runs (124 atoms): 183 to 362 s each on 16 vCPUs (AMD EPYC, Intel Xeon).", "melt and quench of the film with PET-MAD, 16 runs (150 atoms): 918 to 3,457 s each on 4 vCPUs (AMD EPYC, Intel Xeon).", "relaxation of the sheet on the film with PET-MAD and D3, 16 runs (186 atoms): 494 to 1,458 s each on 4 vCPUs (AMD EPYC).", "r²SCAN+rVV10 relaxation of the stack in our DFT code, 16 runs (186 atoms): 57 to 361 s each on 16 vCPUs (AMD EPYC, Intel Xeon)."]}